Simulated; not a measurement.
{"formula": "Cs2Pd3Po4", "space_group": "Fmmm", "property": "refractive index and optical absorption", "method": {"name": "r²SCAN+rVV10 by independent particles, moved to HSE06's gap, without excitons, local fields, phonons or spin–orbit coupling", "program": "dft", "known_error": "In our tests on 54 crystals with direct gaps over 1.2 eV, it missed the refractive index measured below the gap by 3% on average, while Abbe numbers were about a quarter too high, and absorption near the edge was often only half the measured."}, "notes": ["The onsets share the error of HSE06's gap. In our tests on nine compounds of Pd, Pt or Ir without moments, none an oxide, fluoride or chloride, HSE06 missed the measured gap by 0.3 eV on average, either way.", "Coordinates of k are in the reciprocal axes of the conventional cell.", "The remaining notes are on the crystal's structure and ground state.", "Nearly all the compounds of Po from which the hull is built are copies of like elements' compounds, so a missing competing phase is likelier than usual.", "The ground state's two gaps alone don't show whether spin–orbit coupling has inverted the bands.", "Without spin–orbit coupling, the gap in r²SCAN+rVV10 of a compound of Pb, Bi or Po can be far wider than the real one, as it is in PbTe and Bi₂Te₃."], "caution": "Some of these results are doubtful; see the notes after them.", "structure": {"cell": {"a": 6.996, "b": 12.181, "c": 14.497}, "sites": [["Cs", "8i", 0, 0, 0.3634], ["Pd", "4a", 0, 0, 0], ["Pd", "8e", 0.25, 0.25, 0], ["Po", "16m", 0, 0.1669, 0.1248]], "relaxed_in": "r²SCAN+rVV10", "starting_structure": "a guess, made by putting other elements into another crystal's structure, with its cell estimated from like compounds, by learned potentials and a fit to DFT's volumes"}, "values": {"refractive_index_at_long_wavelengths": 3.45, "electronic_permittivity": 11.9, "refractive_index_at_589_nm": 3.14, "refractive_index_at_589_nm_by_polarisation": {"along a": 3.42, "along b": 3.48, "along c": 2.55}, "birefringence_at_long_wavelengths": 0.528, "birefringence_at_589_nm": 0.928, "abbe_number": null, "onset_of_direct_absorption_at_1_per_μm_eV": 0.85, "onset_above_band_gap_eV": 0.22, "onset_of_direct_absorption_at_10_per_μm_eV": 1.48, "direct_absorption_at_589_nm_per_μm": 46, "efficiency_of_an_ideal_solar_cell_0.5_μm_thick_by_direct_absorption_percent": 18.0}, "ground_state": {"method": "r²SCAN+rVV10", "program": "dft", "energy_above_hull_meV_per_atom": 0, "magnetic_order": "none"}, "notes_on_the_results": {"notes": ["Every transition is moved up by 0.35 eV, which makes the least direct gap 0.67 eV, as in HSE06. The band gap in HSE06 is 0.63 eV, and without phonons nothing is absorbed between the two.", "The transition across r²SCAN+rVV10's least direct gap, at a point near k = (0.68, 0, 0), is weak: its Kane energy 2|p|²/m is 0.11 eV, as a mean over polarisations (0.00 along a, 0.00 along b and 0.33 along c). The first transition at that point whose mean Kane energy is 1 eV or more lies 0.74 eV higher.", "Some polarisation reaches 1 per μm at 0.71 eV, and at 1.53 eV all of them do, a spread of 0.82 eV. By axis, it is first reached at 1.53 eV along a, 1.03 eV along b and 0.71 eV along c.", "Up to 8 eV, the mean ε₂, smoothed by 0.1 eV, has peaks of 17 at 1.9 eV and 7.7 at 4.6 eV.", "Light of 589 nm lies above the direct gap, so the index there is the real part of a complex one, which we haven't tested and which can change fast with the wavelength. The mean index doesn't rise from 656 nm to 486, where it is 4.28 and 2.34, so it has no Abbe number.", "Sunlight (AM1.5G) offers 61.3 mA/cm² above the band gap of 0.63 eV, of which a film 500 nm thick on a mirror, with no reflection at its front, absorbs 54.8. With only the radiative loss of a perfect absorber with that gap, a film's efficiency would be 18.0%. That is as uncertain as the absorption near the edge.", "The shift exceeds the gap that it corrects, so the strength of the absorption near the edge is uncertain. If p, d or f levels of Po form a band edge, spin–orbit coupling mixes them, which can brighten a weak or forbidden transition, though not one that parity forbids, and can shrink the spread between polarisations.", "Spin–orbit coupling, which is left out, narrows the least direct gap by 0.12 eV, and may move the onsets by as much. A solar cell's efficiency could be far from this one.", "Spin–orbit coupling may invert these bands, which would make this spectrum's edge false."]}, "run_times": {"this_property": ["HSE06 single point with band energies, 3 runs (9 atoms, 4×4×4 k-mesh): from 32 s (bands at 6 k-points) to 87 s (bands at 10 k-points) on 16 vCPUs (Intel Xeon), summing to 3.2 min.", "r²SCAN+rVV10 single point with independent-particle optics, 2 runs (9 atoms, 5×5×5 k-mesh): 80 s (1 k-point for the optics, 28 empty bands) and 20 min (69 empty bands, k·p interpolation between the k-points) on 4 vCPUs (Intel Xeon).", "Together these used 2.3 vCPU-hours."]}}